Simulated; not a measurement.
{"formula": "CsLiNpBr6", "space_group": "P-31c", "property": "magnetic ordering temperature, exchange couplings and magnons", "method": {"name": "r²SCAN+U (U = 1 eV on Np) fit to collinear orders' energies, with a classical Monte Carlo", "program": "The DFT code and UppASD 6.0.2", "known_error": "Our tests had too few crystals with such spins to give its error."}, "notes": ["These values belong to the calculated collinear order, which may well not be the real one, and another order would have others.", "The couplings are from the energies of collinear orders, with the relaxed crystal held. 9 runs were made, in cells of up to 36 atoms. The k-meshes have 8 to 32 points.", "The remaining notes are on the crystal's structure and ground state.", "The ground state's moments on neptunium are the spins alone, without the orbital moments that spin–orbit coupling brings. The real moments on neptunium, and their order, may be quite different, or they may vanish.", "With spin–orbit coupling a gap in r²SCAN+U is usually too narrow, so it needn't be nearer the real one than the gap without.", "r²SCAN+U can choose the wrong magnetic order, or give one to a crystal that really has none."], "caution": "Some of these results are doubtful; see the notes after them.", "values": {"curie_temperature_K": null}, "structure": {"cell": {"a": 7.124, "c": 16.564}, "sites": [["Cs", "2b", 0, 0, 0], ["Li", "2c", "1/3", "2/3", 0.25], ["Np", "2d", "2/3", "1/3", 0.25], ["Br", "12i", -0.0005, 0.3632, 0.6542]], "relaxed_in": "r²SCAN+U (U = 1 eV on Np)", "starting_structure": "a calculated one from the Alexandria database"}, "ground_state": {"method": "r²SCAN+U", "program": "dft", "energy_above_hull_meV_per_atom": 30, "magnetic_order": "ferromagnetic", "kind_of_order_is_decided_in_this_method": false}, "notes_on_the_results": {"notes": ["The fit is too poor for any of the figures below to be given as a value. Such a misfit comes from couplings of more than two spins, from orbitals that are filled differently in different orders, or from longer couplings than could be fitted.", "They are fitted to E = −Σ J e·e over pairs of unit vectors, so a positive J favours parallel spins. There are 2 couplings, out to 9.2 Å, which take in those of longer bonds. Of the couplings, 1 is too small to tell from none, and taken as none. The fit misses the energies by 0.00 meV per spin, where those energies span 0.01 meV per spin. The spins are Np 3.0 μB, by the orders' net moments. Spin–orbit coupling is left out, and the functional describes the f moments of Np badly, so what follows may be far from the truth.", "No coupling reaches 0.01 meV, so its spins are as good as free, and there are no values.", "The remaining notes are on the crystal's structure and ground state.", "The magnetic order is undecided, since the lowest states are too close to rank with confidence. The spins lie 7.1 Å or more apart and hardly couple, so they would be paramagnetic at all but the lowest temperatures."]}, "run_times": {"this_property": ["r²SCAN+U single point, 2 runs (18 atoms, 32 k-points, spin-polarised): 1.9 to 2.4 min each on 4 vCPUs (Intel Xeon).", "r²SCAN+U single point, 7 runs (36 atoms, spin-polarised): from 32 s to 1.8 min (both of those: 8 k-points) on 16 vCPUs, summing to 8.1 min.", "Together these used 2.4 vCPU-hours."]}}